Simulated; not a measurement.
{"formula": "Ba3Pt2Zn", "space_group": "Pnma", "property": "electric field gradients and quadrupole couplings", "method": {"name": "r²SCAN", "program": "dft", "known_error": "These runs use's own PAW data, which differ from the ground state's."}, "notes": ["The gradients are for atoms at rest. Vzz is the tensor's principal value of largest size. A coupling is the size of eQVzz/h, for the isotope's tabulated quadrupole moment Q (Stone, IAEA, INDC(NDS)-0833, 2021). A site's number counts its element's sites in the structure's order.", "Spin–orbit coupling is left out, which can move the gradients at and beside Pt. In our tests it moved some heavy elements' by next to nothing, and Bi's in Bi₂Se₃ by over half."], "caution": "Some of these results are doubtful; see the notes after them.", "structure": {"cell": {"a": 12.565, "b": 4.558, "c": 13.186}, "sites": [["Ba", "4c", 0.0682, 0.25, 0.1149], ["Ba", "4c", 0.1877, 0.25, 0.8038], ["Ba", "4c", 0.377, 0.25, 0.053], ["Pt", "4c", 0.307, 0.25, 0.4713], ["Pt", "4c", 0.4515, 0.25, 0.823], ["Zn", "4c", 0.1315, 0.25, 0.3631]], "relaxed_in": "r²SCAN", "starting_structure": "a calculated one from the Alexandria database"}, "values": {"sites": {"Ba1": {"Vzz_1e21_V_per_m2": -6.58, "asymmetry": 0.73, "isotope": "137Ba", "quadrupole_coupling_size_MHz": 37.6, "highest_NQR_line_MHz": 20.4}, "Ba2": {"Vzz_1e21_V_per_m2": 7.28, "asymmetry": 0.86, "isotope": "137Ba", "quadrupole_coupling_size_MHz": 41.5, "highest_NQR_line_MHz": 23.2}, "Ba3": {"Vzz_1e21_V_per_m2": 12.1, "asymmetry": 0.34, "isotope": "137Ba", "quadrupole_coupling_size_MHz": 68.8, "highest_NQR_line_MHz": 35.1}, "Pt1": {"Vzz_1e21_V_per_m2": -15.3, "asymmetry": 0.97}, "Pt2": {"Vzz_1e21_V_per_m2": -17.6, "asymmetry": 0.48, "Vzz_axis": "along b"}, "Zn": {"Vzz_1e21_V_per_m2": 6.64, "asymmetry": 0.35, "isotope": "67Zn", "quadrupole_coupling_size_MHz": 19.6, "highest_NQR_line_MHz": 5.75}}}, "ground_state": {"method": "r²SCAN", "program": "dft", "energy_above_hull_meV_per_atom": 26, "magnetic_order": "none"}, "notes_on_the_results": {"notes": ["By Löwdin's projections in the DFT code, Pt1's d orbitals hold 9.22 electrons, and dxy + dx²−y² − (dxz + dyz)/2 − dz² is 0.00, with z along the axis of Vzz; Pt2's d orbitals hold 9.27 electrons, and dxy + dx²−y² − (dxz + dyz)/2 − dz² is +0.02, with z along the axis of Vzz. These counts move charge from anions to cations, so they compare only between sites with like neighbours, and to about 0.03 electron. A positive imbalance makes Vzz more positive, but uneven p orbitals, which aren't counted, often outweigh it.", "The gradient at Pt1 and Pt2 is what is left of large parts that cancel.", "At Ba1, Ba2, Ba3 and Zn, a coarser mesh of k-points may change the gradient by up to a quarter, or by 0.04 × 10²¹ V/m² where it is small.", "We haven't compared a gradient at Pt1 and Pt2 with measurement, so the known error doesn't cover it.", "Where the asymmetry is near 1, Vzz's sign and axis say little."]}, "run_times": {"this_property": ["r²SCAN single point with electric field gradients (24 atoms, 264 k-points): 54 s on 16 vCPUs (Intel Xeon).", "r²SCAN single point with electric field gradients on a coarser k-mesh as a check (24 atoms, 126 k-points): 2.2 min on 4 vCPUs (Intel Xeon).", "r²SCAN single point (24 atoms, 126 k-points): 95 s on 16 vCPUs (Intel Xeon).", "Together these used 49 vCPU-minutes."]}}